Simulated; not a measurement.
{"formula": "LiNiPO4", "space_group": "Pnma", "property": "relaxed structure and formation energy", "method": {"name": "r²SCAN+U (U = 2.4 eV on Ni)", "program": "dft", "known_error": "On oxides and halides with a U in our tests, it missed measured formation enthalpies by 0.03 eV per atom and volumes by 1% on average. Its competing phases and elements may have used any of our builds. Put on one zero, their energies agreed within 0.13 meV per atom in nine of ten, but about one magnetic run in fifty ended in another state."}, "notes": ["A learned potential took the relaxation's first steps, and DFT finished it. No distortion of lower symmetry was looked for, except any that an order of spins or orbitals brings, so the crystal may be unstable against one.", "The hull is built from a list of measured and predicted phases of these elements, in the same method. Most of those were relaxed by a learned potential and then loosely by DFT, which in a few left the potential's cell as it was.", "The energies of the metals with a U, and of O₂, F₂ and Cl₂, each have a shift that is fitted to measured formation enthalpies.", "A label such as O1 counts that element's sites, in the structure's order.", "The formation energy is relative to bcc Li, Ni's fitted energy, black P (measured enthalpies usually start from red P or else from white P, which lies higher) and O₂'s fitted energy.", "In our tests on oxides of divalent Mn or Ni, the gap in r²SCAN with a U was mostly too narrow, by up to 1.8 eV.", "r²SCAN+U can choose the wrong magnetic order, or give one to a crystal that really has none."], "structure": {"cell": {"a": 10.036, "b": 5.852, "c": 4.676}, "sites": [["Li", "4a", 0, 0, 0], ["Ni", "4c", 0.2253, 0.25, 0.4828], ["P", "4c", 0.4065, 0.25, 0.917], ["O", "4c", 0.0496, 0.25, 0.703], ["O", "4c", 0.4017, 0.25, 0.2424], ["O", "8d", 0.165, 0.5417, 0.2758]], "relaxed_in": "r²SCAN+U (U = 2.4 eV on Ni)", "before_relaxation": {"source": "a measured one from the Crystallography Open Database", "space_group": "Pnma", "cell": {"a": 10.032, "b": 5.854, "c": 4.677}, "sites": [["Li", "4a", 0, 0, 0], ["Ni", "4c", 0.2244, 0.25, 0.4825], ["P", "4c", 0.4057, 0.25, 0.9167], ["O", "4c", 0.0508, 0.25, 0.6978], ["O", "4c", 0.3992, 0.25, 0.2427], ["O", "8d", 0.1668, 0.5439, 0.2783]]}}, "values": {"formation_energy_eV_per_atom": -2.264, "energy_above_hull_meV_per_atom": 0, "band_gap_eV": 4.31, "gap_is_direct": false, "least_direct_gap_eV": 4.38, "density_g_per_cm3": 3.88, "volume_Å3_per_atom": 9.81, "magnetic_order": "antiferromagnetic", "kind_of_order_is_decided_in_this_method": true, "net_moment_μB_per_formula_unit": 0.0, "dimensions_of_bonding": 3, "is_polar": false, "nearest_neighbours_Å": {"P–O": 1.52, "Ni–O": 2.04, "Li–O": 2.08}, "neighbours": {"Li": "6 O (2 at 2.08, 2 at 2.11 and 2 at 2.14 Å) [LiO₆ octahedron, angles 72 to 108°]", "Ni": "6 O at 2.04 to 2.14 Å [NiO₆ octahedron, angles 69 to 112°]", "P": "4 O (1 at 1.52, 1 at 1.54 and 2 at 1.56 Å)", "O1": "1 P at 1.54 Å, 1 Ni at 2.04 Å and 2 Li at 2.08 Å", "O2": "1 P at 1.52 Å, 1 Ni at 2.10 Å and 2 Li at 2.14 Å", "O3": "1 P at 1.56 Å, 2 Ni at 2.05 and 2.14 Å and 1 Li at 2.11 Å"}, "shortest_distances_of_other_pairs_Å": {"Li–Li": 2.93, "Li–Ni": 3.12, "Ni–Ni": 3.78}, "lowest_mixture_of_other_formulas": [{"formula": "Ni3(PO4)2", "space_group": "P2_1/c", "share_of_atoms": 0.619, "formation_energy_eV_per_atom": -1.996, "structure_is_from": "the Materials Project"}, {"formula": "Li3PO4", "space_group": "Pmn2_1", "share_of_atoms": 0.381, "formation_energy_eV_per_atom": -2.662, "structure_is_from": "the Materials Project"}], "energy_above_that_mixture_meV_per_atom": -14}, "measured": ["Measured at an unlisted temperature: a = 10.032 Å, b = 5.854 Å and c = 4.677 Å (Abrahams and Easson, Acta Crystallographica C, 1993; COD 2001689). The relaxed volume is the same. In the measured cell, the relaxed fractional coordinates put every atom within 0.03 Å of its measured place.", "The measured magnetic order is antiferromagnetic, at 5 K, by neutron diffraction, on a single crystal (Jensen et al., arXiv:0901.2238, 2009).", "The measured ordered moment of its Ni atoms is 2.2 ± 0.2 μB, at 5 K, by neutron diffraction, on a single crystal (Jensen et al., arXiv:0901.2238, 2009).", "The measured Néel temperature is 21.7 K, where long-range incommensurate order sets in, by neutron scattering, on a single crystal (Vaknin et al., arXiv:cond-mat/0401441, 2004).", "The measured direction of the moments is along the 4.7 Å axis, with a slight tilt towards the 10.0 Å axis, at 5 K, by neutron diffraction, on a single crystal (Jensen et al., arXiv:0901.2238, 2009).", "The measured bulk modulus is 94 GPa, at room temperature, by x-ray diffraction under pressure, on a powder (Bandiello et al., Inorganic Chemistry, 2018).", "The measured Debye temperature is 645 K, from the elastic constants, on a single crystal (Kurnosov et al., Physica Status Solidi (a), 2006).", "A real order can be non-collinear, or repeat over a longer distance than any of the few arrangements that are calculated.", "An ordered moment that is measured by neutrons includes the orbital part, and in an antiferromagnet is lowered by zero-point fluctuations of the spins, while a calculated one is the spin within a sphere.", "Measured: optical gap 5.1 eV (powder, main absorption edge in diffuse reflectance).", "Measured: volume 9.81 Å³/atom (diffraction)."], "notes_on_the_results": {"notes": ["Through its 6 O, Li shares edges with 2 Li, 2 Ni and 2 P, and corners with 4 Ni and 2 P. Through its 6 O, Ni shares edges with 2 Li and 1 P, and corners with 4 Li, 4 Ni (Ni–O–Ni 129°) and 4 P. Through its 4 O, P shares edges with 2 Li and 1 Ni, and corners with 2 Li and 4 Ni.", "Another structure of this formula, a measured one (COD 7222396) in space group Cmcm, lies 2 meV per atom above the crystal, which counts as a tie, and its volume is about 3% smaller.", "The relaxed crystal is itself among the listed phases, one from the Materials Project, and the Materials Project or the COD lists a sample in its space group.", "Occupations of the d shells' natural orbitals, out of 1 for each spin, with U = 2.4 eV on Ni: Ni, majority 1.00 × 5 and minority 1.00 × 3, 0.12 × 2.", "The band gap is indirect, from a point near k = (0, 0.07, 0.33) to the zone-boundary point k = (0, 0.5, 0.5). The least direct gap lies at a point near k = (0, 0.4, 0.5). Here k is in the reciprocal axes of the conventional cell."]}, "run_times": {"relaxation_and_ground_state": ["The learned potential PET-OMat, first guess at the structure, which DFT may not use (28 atoms): 10 s on 4 vCPUs (AMD EPYC).", "r²SCAN+U single point (28 atoms, 36 k-points, spin-polarised): 19 s on 4 vCPUs (Intel Xeon).", "r²SCAN+U single point, 2 runs (28 atoms, 144 k-points, spin-polarised): 16 to 21 s each on 16 vCPUs.", "r²SCAN+U relaxation (28 atoms, 36 k-points, spin-polarised, 5 steps): 9 s on 16 vCPUs (AMD EPYC).", "r²SCAN+U single point, 5 runs (28 atoms, light settings): from 12 s (36 k-points) to 25 s (36 k-points, spin-polarised) on 4 vCPUs (AMD EPYC), summing to 99 s.", "r²SCAN+U single point, 11 runs (spin-polarised, light settings): from 8 s (28 atoms, 36 k-points) to 14 s (56 atoms, 16 k-points) on 16 vCPUs (AMD EPYC), summing to 2.0 min.", "r²SCAN+U single point with band energies, 2 runs (28 atoms, 144 k-points, spin-polarised): 41 s (bands at 36 k-points) and 61 s (bands at 73 k-points) on 16 vCPUs (Intel Xeon).", "Together these used 80 vCPU-minutes."]}}